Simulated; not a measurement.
{"formula": "C17H11Br2NO2", "space_group": "P-1", "property": "relaxed structure and formation energy", "method": {"name": "r²SCAN+rVV10", "program": "dft", "known_error": "On molecular and organic crystals with hydrogen in our tests, none with a Hubbard U, it put 14 formation energies 0.1 eV per atom below their measured enthalpies, and made volumes 5% too small, on average. Its competing phases and elements may have used any of our builds. Put on one zero, their energies agreed within 0.13 meV per atom in nine of ten, but about one magnetic run in fifty ended in another state."}, "notes": ["The hull is built from a list of measured and predicted phases of these elements, in the same method. Most of those were relaxed by a learned potential and then loosely by DFT, which in a few left the potential's cell as it was.", "The formation energy leaves out zero-point energy, which matters with so much hydrogen.", "The cohesive energy is relative to free atoms, and not to free molecules.", "An organic compound can lie far above the hull and still keep, since its bonds change only over high barriers.", "The groups are judged by their atoms' distances, and leave out bonds to metals.", "A label such as C1 counts that element's sites, in the structure's order.", "The formation energy is relative to graphite, H₂ molecules, O₂ molecules, N₂ molecules and solid Br₂.", "Our list of phases has no other structure of this formula, so none was compared."], "caution": "Some of these results are doubtful; see the notes after them.", "structure": {"cell": {"a": 8.543, "b": 8.838, "c": 9.953, "alpha": 94.83, "beta": 97.95, "gamma": 106.27}, "sites": [["C", "2i", 0.0032, 0.2353, -0.0046], ["C", "2i", 0.0529, 0.1416, 0.2529], ["C", "2i", 0.0816, 0.8034, 0.7862], ["C", "2i", 0.1074, 0.7574, 0.9159], ["C", "2i", 0.1377, 0.1799, 0.0344], ["C", "2i", 0.1626, 0.1321, 0.1632], ["C", "2i", 0.1965, 0.4267, 0.6348], ["C", "2i", 0.2416, 0.4974, 0.5206], ["C", "2i", 0.3044, 0.0669, 0.2061], ["C", "2i", 0.2809, 0.4879, 0.7666], ["C", "2i", 0.3757, 0.6348, 0.5413], ["C", "2i", 0.4082, 0.129, 0.4575], ["C", "2i", 0.4143, 0.6262, 0.7886], ["C", "2i", 0.4478, 0.1706, 0.764], ["C", "2i", 0.4397, 0.7243, 0.3114], ["C", "2i", 0.4592, 0.7365, 0.4501], ["C", "2i", 0.4582, 0.6979, 0.6759], ["H", "2i", 0.0174, 0.7295, 0.1058], ["H", "2i", 0.072, 0.1049, 0.3535], ["H", "2i", 0.1659, 0.7965, 0.7152], ["H", "2i", 0.2139, 0.7179, 0.9487], ["H", "2i", 0.1727, 0.4469, 0.4198], ["H", "2i", 0.2219, 0.1702, 0.9641], ["H", "2i", 0.2581, 0.9476, 0.2343], ["H", "2i", 0.2425, 0.4296, 0.8531], ["H", "2i", 0.3745, 0.0597, 0.1232], ["H", "2i", 0.3376, 0.0868, 0.6995], ["H", "2i", 0.4787, 0.6751, 0.8914], ["O", "2i", 0.3123, 0.0111, 0.4879], ["O", "2i", 0.4724, 0.1761, 0.888], ["N", "2i", 0.4171, 0.1623, 0.3262], ["Br", "2i", 0.0114, 0.2418, 0.6079], ["Br", "2i", 0.2689, 0.5627, 0.198]], "relaxed_in": "r²SCAN+rVV10", "before_relaxation": {"source": "a measured one from the Crystallography Open Database", "space_group": "P-1", "cell": {"a": 8.758, "b": 9.019, "c": 10.089, "alpha": 93.78, "beta": 98.83, "gamma": 107.13}, "sites": [["C", "2i", 0.0092, 0.2438, 0.0037], ["C", "2i", 0.0515, 0.1443, 0.2502], ["C", "2i", 0.0754, 0.7987, 0.786], ["C", "2i", 0.0933, 0.7436, 0.9133], ["C", "2i", 0.1303, 0.186, 0.0418], ["C", "2i", 0.1559, 0.1343, 0.1718], ["C", "2i", 0.21, 0.4359, 0.6394], ["C", "2i", 0.2559, 0.5066, 0.5272], ["C", "2i", 0.2877, 0.0645, 0.2096], ["C", "2i", 0.293, 0.4958, 0.7651], ["C", "2i", 0.3872, 0.6394, 0.5432], ["C", "2i", 0.4007, 0.1239, 0.4576], ["C", "2i", 0.4248, 0.6355, 0.784], ["C", "2i", 0.4445, 0.1658, 0.7654], ["C", "2i", 0.4443, 0.7282, 0.3141], ["C", "2i", 0.466, 0.7401, 0.4488], ["C", "2i", 0.4672, 0.7008, 0.674], ["H", "2i", 0.0046, 0.724, 0.0818], ["H", "2i", 0.0648, 0.1107, 0.3351], ["H", "2i", 0.148, 0.7963, 0.7281], ["H", "2i", 0.1749, 0.6992, 0.9393], ["H", "2i", 0.1977, 0.4639, 0.4413], ["H", "2i", 0.1999, 0.1791, 0.9823], ["H", "2i", 0.241, 0.9588, 0.2301], ["H", "2i", 0.2637, 0.4453, 0.8391], ["H", "2i", 0.3426, 0.0592, 0.1338], ["H", "2i", 0.3524, 0.0893, 0.7182], ["H", "2i", 0.4804, 0.6809, 0.8701], ["O", "2i", 0.3062, 0.0128, 0.4909], ["O", "2i", 0.4698, 0.1762, 0.8844], ["N", "2i", 0.4079, 0.1576, 0.3291], ["Br", "2i", 0.026, 0.2547, 0.6118], ["Br", "2i", 0.2807, 0.5718, 0.2069]]}}, "values": {"formation_energy_eV_per_atom": -0.066, "energy_above_hull_meV_per_atom": 289, "cohesive_energy_eV_per_atom": 5.22, "band_gap_eV": 1.25, "gap_is_direct": false, "least_direct_gap_eV": 1.33, "density_g_per_cm3": 1.97, "volume_Å3_per_atom": 10.73, "magnetic_order": "none", "covalent_groups_of_non_metals_per_formula_unit": {"C17H11Br2NO2": 1}, "dimensions_of_bonding": 0, "is_polar": false, "nearest_neighbours_Å": {"C–H": 1.08, "C–O": 1.22, "C–C": 1.36, "C–N": 1.37, "C–Br": 1.88}, "neighbours": {"C1, C2, C3, C4, C5, C8, C10 and C13": "1 H at 1.08 to 1.09 Å and 2 C at 1.38 to 1.40 Å (C–C–C 118 to 121°)", "C6, C11 and C16": "3 C at 1.36 to 1.52 Å", "C7 and C15": "2 C at 1.36 to 1.47 Å (122 to 124° apart) and 1 Br at 1.88 to 1.90 Å", "C9": "2 H at 1.09 Å (108° apart), 1 N at 1.46 Å and 1 C at 1.51 Å (N–C–C 112°)", "C12": "1 O at 1.22 Å, 1 N at 1.37 Å and 1 C at 1.52 Å", "C14": "1 H at 1.10 Å, 1 O at 1.22 Å and 1 C at 1.47 Å (O–C–C 123°)", "C17": "2 C at 1.38 and 1.41 Å and 1 N at 1.39 Å", "H1, H2, H3, H4, H5, H6, H7, H8, H9, H10 and H11": "1 C at 1.08 to 1.10 Å", "O1 and O2": "1 C at 1.22 Å", "N": "3 C (1 at 1.37, 1 at 1.39 and 1 at 1.46 Å)", "Br1 and Br2": "1 C at 1.88 to 1.90 Å"}, "lowest_mixture_of_other_formulas": [{"formula": "C", "share_of_atoms": 0.5}, {"formula": "NH4Br", "space_group": "P-43m", "share_of_atoms": 0.182, "formation_energy_eV_per_atom": -0.6, "structure_is_from": "the Materials Project"}, {"formula": "(H3O)Br·2H2O", "space_group": "Cc", "share_of_atoms": 0.167, "formation_energy_eV_per_atom": -0.978, "structure_is_from": "the Materials Project"}, {"formula": "CH4", "space_group": "I-43m", "share_of_atoms": 0.076, "formation_energy_eV_per_atom": -0.258, "structure_is_from": "the Materials Project"}, {"formula": "(H3O)Br", "space_group": "R3m", "share_of_atoms": 0.076, "formation_energy_eV_per_atom": -0.827, "structure_is_from": "the Materials Project"}], "energy_above_that_mixture_meV_per_atom": 289}, "measured": ["Measured at an unlisted temperature: a = 8.758 Å, b = 9.019 Å, c = 10.089 Å, α = 93.78°, β = 98.83° and γ = 107.13° (Du et al., RSC Adv., 2016; COD 7224062). The relaxed volume is 5.2% smaller. In the measured cell, the relaxed fractional coordinates put every atom but H within 0.16 Å of its measured place, and every H within 0.33 Å. A measured place of H is often rough, above all where it was found with X-rays, which hardly see H and put it too near the atom that it is bonded to. One C atom's 2 nearest C in the measured crystal lie at a mean of 1.37 Å, and in the relaxed one the same atoms lie at a mean of 1.40 Å. Either the calculation or the measurement may be at fault, since published coordinates are often much less sure than the cell."], "notes_on_the_results": {"notes": ["DFT reaches this structure both by itself and after a learned potential has taken the relaxation's first steps. No distortion of lower symmetry was looked for, except any that an order of spins or orbitals brings, so the crystal may be unstable against one.", "Its volume ends 5% smaller than in the measured structure from which it began. The calculation leaves out thermal and zero-point expansion.", "The strongest bonds, judged by their lengths, form separate C₁₇H₁₁O₂NBr₂ groups, and the shortest contact between those is H–O at 2.36 Å. Between atoms other than H it is C–O at 2.99 Å.", "No moments survive from a start with parallel spins.", "The band gap is indirect, from the zone-boundary point k = (0, 0.5, −0.5) to the zone-boundary point k = (0.5, 0, −0.5). The least direct gap lies at a point near k = (0.17, 0.17, 0.39). Here k is in the reciprocal axes of the conventional cell.", "In our tests on crystals of molecules, so narrow a gap in r²SCAN+rVV10 was typically 25 to 40% narrower than HSE06's, which may itself be too narrow."]}, "run_times": {"relaxation_and_ground_state": ["The learned potential PET-MAD, first guess at the structure, which DFT may not use (66 atoms): 46 s on 4 vCPUs (AMD EPYC).", "r²SCAN+rVV10 single point, 2 runs (66 atoms, 18 k-points, spin-polarised): 20 to 37 s each on 16 vCPUs (Intel Xeon).", "r²SCAN+rVV10 relaxation, 4 runs (66 atoms): from 23 s (64 k-points, 2 steps) to 52 s (12 k-points, 12 steps) on 16 vCPUs, summing to 2.2 min.", "r²SCAN+rVV10 single point with band energies, 2 runs (66 atoms, 18 k-points): 26 s (bands at 80 k-points) and 26 s (bands at 45 k-points) on 16 vCPUs (AMD EPYC).", "Together these used 68 vCPU-minutes."]}}